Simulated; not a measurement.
{"formula": "ZnGa2S4", "space_group": "I-4", "property": "point defect", "of": {"defect": "S on Zn's site"}, "method": {"name": "r²SCAN supercell at one k-point, searched from several starting structures in PBEsol, corrected for its size, and set against HSE06's band edges", "program": "VASP 6.6.1, with our DFT code for the band edges and the permittivity, and pydefect 0.10.1 for the correction", "known_error": "This sort of defect wasn't checked systematically, but donors' levels deeper than 0.1 eV were 0.4 eV from measured ones on average, and anion vacancies' 0.6 eV; formation energies were 0.5 eV off for Schottky and Frenkel pairs, nearly all in halides, and a like calculation of neutral oxygen vacancies was 0.8 eV off."}, "notes": ["Charges from +4 to −2 were calculated, in a supercell of 56 atoms whose images lie 10.6 Å apart. There, at one mean-value k-point, away from Γ, VASP relaxed 28 defect structures with PBEsol, and then, with r²SCAN, the best at each charge that the defect held. A relaxation stops, often at its first step in the second functional, once it is predicted to gain under 4 meV more in the first or 8 meV in the second, and that gain is counted. One that runs out of steps may have up to 50 meV left. The size correction (after Kumagai and Oba) uses a static permittivity of 8.4 to 8.9 by axis.", "The remaining notes are on the crystal's structure and ground state.", "The gap in r²SCAN is typically 20 to 30% too narrow, by our tests."], "caution": "Some of these results are doubtful; see the notes after them.", "values": {"host_band_gap_eV": 3.54, "stable_charges": [3, 1, 0, -1, -2], "further_charges_may_be_stable": true, "transition_levels": [{"charges": "+3/+1", "above_valence_band_eV": 0.2, "below_conduction_band_eV": 3.34}, {"charges": "+1/0", "above_valence_band_eV": 0.85, "below_conduction_band_eV": 2.69}, {"charges": "0/-1", "above_valence_band_eV": 2.14, "below_conduction_band_eV": 1.4}, {"charges": "-1/-2", "above_valence_band_eV": 2.19, "below_conduction_band_eV": 1.36}], "formation_energy_with_fermi_level_at_valence_band_top_eV": {"+4": 1.03, "+3": 0.67, "+2": 0.87, "+1": 1.07, "0": 1.93, "-1": 4.07, "-2": 6.25}, "formation_energy_with_fermi_level_in_mid_gap_eV": 1.93, "growth_for_these_energies": {"favours_the_defect": "most", "chemical_potentials_from_elements_at_0_K_eV": {"S": 0.0, "Zn": -2.17}, "in_equilibrium_with": ["elemental S", "solid Ga₂S₃ from the Materials Project"]}, "opposite_growth": {"chemical_potentials_from_elements_at_0_K_eV": {"S": -1.16, "Zn": -0.8}, "in_equilibrium_with": ["solid ZnS from the Materials Project", "solid GaS from the Materials Project"], "adds_to_formation_energy_eV": 2.54}, "unpaired_electrons": {"+3": 1, "+1": 1, "0": 0, "-1": 1, "-2": 0}, "capture_of_a_carrier": {"charge_before": -1, "captures": "hole", "zero_phonon_line_eV": 2.14, "relaxation_energy_eV": 1.02, "mean_phonon_energy_meV": 20, "huang_rhys_factor": 50.9, "classical_barrier_to_nonradiative_capture_eV": 0.31, "emission_peak_if_radiative_eV": 1.13, "emission_width_at_300_K_eV": 0.55}}, "structure": {"cell": {"a": 5.311, "c": 10.399}, "sites": [["Zn", "2a", 0, 0, 0], ["Ga", "2b", 0, 0, 0.5], ["Ga", "2c", 0, 0.5, 0.25], ["S", "8g", 0.241, 0.2503, 0.6301]], "relaxed_in": "r²SCAN", "starting_structure": "a calculated one from the Materials Project"}, "ground_state": {"method": "r²SCAN", "program": "our DFT code", "energy_above_hull_meV_per_atom": 0, "magnetic_order": "none"}, "notes_on_the_results": {"notes": ["Aligned by the mean electrostatic potential, HSE06's valence-band top lies 0.41 eV below r²SCAN's, and its conduction-band bottom 0.20 eV above r²SCAN's, whose gap is 2.93 eV with the supercell's settings. Unless it is said below, a deep level stays put while those edges move, so its depth changes by that edge's shift.", "The level (+3/+1) takes more than one electron at once, but there the charge +2 lies 0.00 eV higher, so near that a negative U isn't shown.", "At a charge of +3, with one unpaired electron and 77% of the atoms' spin on two S, it has 2 S at 2.05 to 2.10 Å, where Zn had 4 S at 2.34 Å (of which 2 S are now 2.81 to 3.25 Å away), and lies 0.4 Å off the site, and 2 S atoms have moved 0.7 to 0.8 Å off their sites, and two S have formed a bond of 2.10 Å. At a charge of +1, with one unpaired electron and 78% of the atoms' spin on three S, it has 2 S at 2.07 to 2.13 Å, where Zn had 4 S at 2.34 Å (of which 2 S are now 2.85 to 2.92 Å away), and lies 0.5 Å off the site. At a charge of 0, it has 2 S at 2.11 to 2.16 Å, where Zn had 4 S at 2.34 Å (of which 2 S are now 2.74 to 3.24 Å away), and lies 0.9 Å off the site. At a charge of −1, with one unpaired electron and 58% of the atoms' spin on one S, it has 2 S at 2.14 to 2.54 Å, where Zn had 4 S at 2.34 Å (of which 2 S are now 2.90 to 3.25 Å away), and lies 1.0 Å off the site. At a charge of −2, it has 1 S at 2.08 Å and 1 Ga at 2.25 Å, where Zn had 4 S at 2.34 Å (of which 3 S are now 2.79 to 3.35 Å away), and lies 1.5 Å off the site, and one S atom has moved 0.9 Å away from the defect's site.", "At a charge of −1 the defect can capture a hole from the valence-band top, which frees 2.14 eV. The atoms then move, by 4.9 amu^½ Å in mass-weighted distance, and give 1.02 eV to phonons, so the emission peaks at 1.13 eV. Of that relaxation, 0.10 eV is the correction for the cell's size, mostly for the ions' polarisation beyond it. The motion and its forces are only those within the cell. By the forces that set off that motion, the phonons' mean energy is 20 meV, and so the Huang–Rhys factor is 51. That makes the band 0.34 eV wide at half its height in the cold, and 0.55 eV at 300 K. The two states' parabolas cross 0.31 eV up, which is the classical barrier to capture without light. Any error in HSE06's gap passes into these energies. Stiff modes rule the phonons' mean energy, so the Huang–Rhys factor is a lower bound. In our tests in GaN, this method's emission peaks were 0.15 to 0.9 eV too low.", "That near the valence-band top, and at so high a charge, (+3/+1) may not lie in the gap at all, given the error of the correction for the cell's size.", "With the Fermi level less than 0.42 eV below the conduction-band bottom its energy is below zero, so it would form until it had pushed the Fermi level back.", "At a charge of +4, where it isn't stable, the last carriers may be the band's own, which only so small a cell holds near the defect. The size correction reaches 3.0 eV, so the energy at a charge of +4 and +3 is less sure. The level (+3/+1) lies inside r²SCAN's own valence band, and would leave the gap if it moved with that edge to HSE06's. The charge −1 is stable by only 0.02 eV, which is within this method's error, so it may not be stable at all. Only the nearest neighbours are listed, so longer bonds may be left out. HSE06 often makes so wide a gap too narrow, by a few tenths of an eV or, in the widest, by over 2 eV, so levels may lie further from one edge or both than is given, and one just inside the true gap may be missed. The edges' error also passes into the formation energies of charged states, and of those with a shallow or localised carrier."]}, "run_times": {"this_property": ["Our DFT code, r²SCAN single point (7 atoms, 75 k-points): 6 s on 4 vCPUs (AMD EPYC).", "Our DFT code, HSE06 single point with band energies (7 atoms, 75 k-points, bands at 3 k-points): 35 s on 16 vCPUs (AMD EPYC).", "Our DFT code, r²SCAN single point with band energies (7 atoms, 128 k-points, bands at 4 k-points): 7 s on 4 vCPUs (AMD EPYC).", "Our DFT code, r²SCAN DFPT Γ-point phonons, permittivity and Born charges with their ground state (7 atoms, 5×5×5 k-mesh, further k-points of its own for the field's response): 15 s on 16 vCPUs (AMD EPYC).", "pydefect, finite-size charge corrections, 29 runs: 2 to 4 s each on 4 vCPUs, summing to 77 s.", "Its runs, timed or not, include those on the perfect crystal, and any on an element, but not those behind its hull of competing phases."]}}